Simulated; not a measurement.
{"formula": "C14H8S4", "space_group": "P-1", "property": "refractive index and optical absorption", "method": {"name": "r²SCAN+rVV10 by independent particles, moved to HSE06's gap, without excitons, local fields, phonons or spin–orbit coupling", "program": "dft", "known_error": "In our tests on three crystals of molecules or rare-gas atoms the refractive index was 6 to 9% too high, partly because their relaxed cells are denser than the measured ones."}, "notes": ["Local fields, which are strong in a molecule or a molecular ion, would lower the index most along its bonds, and can halve the birefringence.", "The onsets rest on HSE06's gap, which is too narrow in such crystals, and leave out excitons, which lower a real edge and so take back much of that error, or reverse it. In our two tests, that gap lay 0.3 and 0.4 eV above the measured edge of absorption.", "Coordinates of k are in the reciprocal axes of the conventional cell.", "The remaining notes are on the crystal's structure and ground state.", "In a crystal of molecules, the gap in r²SCAN+rVV10 was typically 35 to 45% narrower than by G₀W₀ in our tests."], "values": {"refractive_index_at_long_wavelengths": 2.03, "electronic_permittivity": 4.1, "refractive_index_at_589_nm": 2.14, "refractive_index_at_589_nm_by_polarisation": {"perpendicular to the bc plane": 1.74, "at 53° from b": 2.05, "at 36° from c": 2.55}, "birefringence_at_long_wavelengths": 0.653, "birefringence_at_589_nm": 0.806, "abbe_number": 9.0, "onset_of_direct_absorption_at_1_per_μm_eV": 2.81, "onset_above_band_gap_eV": 0.04, "onset_of_direct_absorption_at_10_per_μm_eV": 3.35, "direct_absorption_at_589_nm_per_μm": 0, "efficiency_of_an_ideal_solar_cell_0.5_μm_thick_by_direct_absorption_percent": 6.8}, "structure": {"cell": {"a": 8.56, "b": 9.405, "c": 9.489, "alpha": 73.57, "beta": 62.96, "gamma": 65.23}, "sites": [["C", "2i", 0.007, 0.4512, 0.4555], ["C", "2i", 0.0089, 0.1892, 0.07], ["C", "2i", 0.0385, 0.7576, 0.6375], ["C", "2i", 0.0447, 0.3301, 0.2225], ["C", "2i", 0.0702, 0.3025, 0.0758], ["C", "2i", 0.0735, 0.898, 0.791], ["C", "2i", 0.0961, 0.8726, 0.6442], ["C", "2i", 0.4164, 0.427, 0.7023], ["C", "2i", 0.4242, 0.8456, 0.1247], ["C", "2i", 0.4492, 0.279, 0.671], ["C", "2i", 0.4585, 0.6973, 0.0933], ["C", "2i", 0.4622, 0.438, 0.821], ["C", "2i", 0.4722, 0.8573, 0.2416], ["C", "2i", 0.4902, 0.0448, 0.5498], ["H", "2i", 0.0249, 0.1712, 0.9556], ["H", "2i", 0.1225, 0.9855, 0.7946], ["H", "2i", 0.135, 0.3697, 0.9674], ["H", "2i", 0.1603, 0.9405, 0.5359], ["H", "2i", 0.3566, 0.5326, 0.6345], ["H", "2i", 0.3582, 0.9513, 0.0607], ["H", "2i", 0.4203, 0.689, 0.0024], ["H", "2i", 0.4381, 0.5537, 0.8431], ["S", "2i", 0.0682, 0.7117, 0.4591], ["S", "2i", 0.1087, 0.4734, 0.2462], ["S", "2i", 0.3942, 0.251, 0.5269], ["S", "2i", 0.443, 0.0373, 0.2868]], "relaxed_in": "r²SCAN+rVV10", "starting_structure": "a measured one from the Crystallography Open Database"}, "ground_state": {"method": "r²SCAN+rVV10", "program": "dft", "energy_above_hull_meV_per_atom": 199, "magnetic_order": "none"}, "notes_on_the_results": {"notes": ["Every transition is moved up by 0.76 eV, which makes the least direct gap 2.78 eV, as in HSE06. That is also its band gap, to within 0.02 eV.", "The transition across r²SCAN+rVV10's least direct gap, at the zone-boundary point k = (0, 0, 0.5), is weak: its Kane energy 2|p|²/m is 0.08 eV, as a mean over polarisations. The first transition at that point whose mean Kane energy is 1 eV or more lies 2.29 eV higher.", "Some polarisation reaches 1 per μm at 2.78 eV, and at 2.92 eV all of them do, a spread of 0.14 eV. The first polarisation lies at 51° from a and the last at 51° from b, 80° apart.", "Up to 10 eV, the mean ε₂, smoothed by 0.1 eV, has 7 peaks, of which the lowest in energy and the most prominent are 0.86 at 3.0 eV, 3.1 at 3.7 eV, 3.1 at 4.2 eV and 7.6 at 5.5 eV.", "Sunlight (AM1.5G) offers 3.4 mA/cm² above the band gap of 2.77 eV, of which a film 500 nm thick on a mirror, with no reflection at its front, absorbs 3.0. With only the radiative loss of a perfect absorber with that gap, a film's efficiency would be 6.8%."]}, "run_times": {"this_property": ["HSE06 single point with band energies (52 atoms, 12 k-points, bands at 8 k-points): 34 s on 32 vCPUs (Intel Xeon).", "r²SCAN+rVV10 single point with independent-particle optics (52 atoms, 36 k-points, 227 bands, k·p interpolation between the k-points): 53 s on 16 vCPUs (Intel Xeon).", "r²SCAN+rVV10 single point with independent-particle optics (52 atoms, 36 k-points, 1 k-point for the optics, 70 empty bands): 50 s on 16 vCPUs (Intel Xeon).", "Together these used 46 vCPU-minutes."]}}